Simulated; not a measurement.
{"formula": "VW3P8", "space_group": "Cm", "property": "relaxed structure and formation energy", "method": {"name": "r²SCAN", "program": "our DFT code", "known_error": "On magnetic metals in our tests, it missed measured formation enthalpies by 0.08 eV per atom and volumes by 2% on average. Its competing phases and elements may have used any of our builds. Put on one zero, their energies agreed within 0.13 meV per atom in nine of ten, but about one magnetic run in fifty ended in another state."}, "notes": ["A learned potential took the relaxation's first steps, and DFT finished it. No distortion of lower symmetry was looked for, except any that an order of spins or orbitals brings, so the crystal may be unstable against one.", "The values with spin–orbit coupling rest on a further run, with no atom moved and the spins started along c. All the others leave it out. In our tests on six compounds, our DFT code and VASP differed by 0.01 eV per atom on average in the coupling's effect on the formation energy.", "The hull is built from a list of measured and predicted phases of these elements, in the same method. Most of those were relaxed by a learned potential and then loosely by DFT, which in a few left the potential's cell as it was.", "In our tests the cohesive energies of 22 transition metals missed by 0.4 eV per atom on average, and a compound carries its elements' errors in proportion.", "The states at the Fermi level are averaged over about 0.1 eV.", "A label such as W1 counts that element's sites, in the structure's order.", "The formation energy is relative to bcc V, bcc W and black P (measured enthalpies usually start from red P or else from white P, which lies higher).", "Our list of phases has no other structure of this formula, so none was compared."], "caution": "Some of these results are doubtful; see the notes after them.", "structure": {"cell": {"a": 8.482, "b": 3.175, "c": 12.96, "beta": 95.67}, "sites": [["V", "2a", 0, 0, 0], ["W", "2a", 0.1169, 0, 0.8001], ["W", "2a", 0.5042, 0, 0.503], ["W", "2a", 0.6112, 0, 0.2938], ["P", "2a", 0.1778, 0, 0.1572], ["P", "2a", 0.2082, 0, 0.4481], ["P", "2a", 0.4108, 0, 0.8555], ["P", "2a", 0.4317, 0, 0.1305], ["P", "2a", 0.6852, 0, 0.6644], ["P", "2a", 0.7066, 0, 0.9502], ["P", "2a", 0.9074, 0, 0.3464], ["P", "2a", 0.9363, 0, 0.6377]], "relaxed_in": "r²SCAN", "before_relaxation": {"source": "a guess, made by putting other elements into another crystal's structure, and relaxing or resizing it with learned potentials", "space_group": "Cm", "cell": {"a": 8.482, "b": 3.182, "c": 12.89, "beta": 95.59}, "sites": [["V", "2a", 0, 0, 0], ["W", "2a", 0.1148, 0, 0.7994], ["W", "2a", 0.5028, 0, 0.5022], ["W", "2a", 0.6104, 0, 0.2931], ["P", "2a", 0.1783, 0, 0.1567], ["P", "2a", 0.206, 0, 0.4474], ["P", "2a", 0.4105, 0, 0.8551], ["P", "2a", 0.4303, 0, 0.13], ["P", "2a", 0.6846, 0, 0.6637], ["P", "2a", 0.7055, 0, 0.9505], ["P", "2a", 0.9069, 0, 0.3458], ["P", "2a", 0.9344, 0, 0.6379]]}}, "values": {"formation_energy_eV_per_atom": -0.458, "energy_above_hull_meV_per_atom": 22, "cohesive_energy_eV_per_atom": 5.1, "band_gap_eV": 0.0, "states_at_fermi_level_per_eV_per_atom": 0.25, "unenhanced_sommerfeld_coefficient_mJ_per_K2_per_mol_of_atoms": 0.59, "density_g_per_cm3": 8.13, "volume_Å3_per_atom": 14.47, "magnetic_order": "ferromagnetic", "kind_of_order_is_decided_in_this_method": false, "net_moment_μB_per_formula_unit": 0.56, "formation_energy_with_spin_orbit_eV_per_atom": -0.442, "band_gap_with_spin_orbit_eV": 0.0, "states_at_fermi_level_with_spin_orbit_per_eV_per_atom": 0.26, "dimensions_of_bonding": 3, "is_polar": true, "nearest_neighbours_Å": {"P–P": 2.19, "V–P": 2.41, "W–P": 2.47}, "neighbours": {"V": "8 P at 2.41 to 2.51 Å, 1 W at 2.86 Å and 2 V at 3.18 Å", "W1": "8 P (3 at 2.48, 3 at 2.52 and 2 at 2.57 Å), 1 V at 2.86 Å and 2 W at 3.18 Å", "W2 and W3": "8 P at 2.47 to 2.64 Å and 3 W at 2.94 to 3.18 Å", "P1": "3 P (1 at 2.21 and 2 at 2.62 Å), 1 V at 2.41 Å and 2 W at 2.48 Å", "P2 and P7": "5 W at 2.49 to 2.64 Å and 3 P at 2.75 Å", "P3": "2 V at 2.51 Å, 3 W at 2.52 Å and 3 P (1 at 2.68 and 2 at 2.73 Å)", "P4": "3 P (1 at 2.21 and 2 at 2.62 Å), 2 V at 2.43 Å and 1 W at 2.48 Å", "P5 and P8": "3 P (1 at 2.19 and 2 at 2.64 Å) and 3 W at 2.47 to 2.48 Å", "P6": "3 V (2 at 2.50 and 1 at 2.51 Å), 2 W at 2.57 Å and 3 P (1 at 2.68 and 2 at 2.73 Å)"}, "lowest_mixture_of_other_formulas": [{"formula": "WP2", "space_group": "P-6m2", "share_of_atoms": 0.75, "formation_energy_eV_per_atom": -0.421, "structure_is_from": "our own calculations"}, {"formula": "VP2", "space_group": "C2/m", "share_of_atoms": 0.25, "formation_energy_eV_per_atom": -0.66, "structure_is_from": "the Materials Project"}], "energy_above_that_mixture_meV_per_atom": 22}, "notes_on_the_results": {"notes": ["Through its 8 P, V shares faces with 2 V and 1 W, edges with 6 W, and corners with 4 V. Through its 8 P, W1 shares faces with 1 V and 2 W, edges with 4 V and 2 W, and corners with 4 W. Through its 8 P, W2 shares faces with 3 W, edges with 6 W, and corners with 4 W. Through its 8 P, W3 shares faces with 3 W, edges with 2 V and 4 W, and corners with 4 W.", "The relaxed crystal is itself among the listed phases, one built by analogy with a form of W₃CrP₈.", "The magnetic order is undecided, since the lowest states are too close to rank with confidence. DFT often gives a metal weak moments that the real one lacks, so this one's may not be real."]}, "run_times": {"relaxation_and_ground_state": ["The learned potential PET-OMat, first guess at the structure, which DFT may not use (12 atoms): 7 s on 4 vCPUs (AMD EPYC).", "Our DFT code, r²SCAN single point (12 atoms, 54 k-points, spin-polarised): 23 s on 4 vCPUs (AMD EPYC).", "Our DFT code, r²SCAN single point, 13 runs: from 8 s (12 atoms, 288 k-points, light settings) to 50 s (24 atoms, 294 k-points, spin-polarised) on 16 vCPUs (AMD EPYC), summing to 5.0 min.", "Our DFT code, r²SCAN relaxation, 2 runs (12 atoms, 240 k-points, 6 steps): 16 s and 32 s (spin-polarised) on 16 vCPUs (AMD EPYC).", "Our DFT code, r²SCAN single point, 3 runs (spin-polarised, light settings): from 2.8 min (24 atoms, 144 k-points) to 18 min (48 atoms, 72 k-points) on 16 vCPUs (AMD EPYC), summing to 25 min.", "Our DFT code, r²SCAN single point with band energies (12 atoms, 588 k-points, bands at 356 k-points, spin-polarised): 68 s on 16 vCPUs (AMD EPYC).", "Our DFT code, r²SCAN single point with density of states (12 atoms, 120 k-points, 960-point k-mesh for the density of states, spin-polarised): 26 s on 16 vCPUs (AMD EPYC).", "Our DFT code, r²SCAN+SOC single point with density of states (12 atoms, 120 k-points, 960-point k-mesh for the density of states): 1.7 min on 16 vCPUs (AMD EPYC).", "Together these used 9.1 vCPU-hours."]}}